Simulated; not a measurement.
{"formula": "MnSbS2Br", "space_group": "C2/m", "property": "electric field gradients and quadrupole couplings", "method": {"name": "r²SCAN+rVV10", "program": "dft", "known_error": "In our tests on 74 crystals, none a known magnet or with a U, 83 quadrupole couplings lay typically 10% from the measured ones, but small ones can be far off, and in four salts with nearly degenerate d orbitals Fe's Mössbauer splittings were mostly 1.6 to 3 times too large."}, "notes": ["The gradients are for atoms at rest. Vzz is the tensor's principal value of largest size. A coupling is the size of eQVzz/h, for the isotope's tabulated quadrupole moment Q (Stone, IAEA, INDC(NDS)-0833, 2021). A site's number counts its element's sites in the structure's order.", "Spin–orbit coupling is left out, which can move the gradients at and beside Sb. In our tests it moved some heavy elements' by next to nothing, and Bi's in Bi₂Se₃ by over half.", "The gradients are those of the magnetic state, whose order, uneven filling of the orbitals or slight distortion can give a site a gradient or an asymmetry that the structure's symmetry forbids. Where it makes a site's atoms differ, the largest is given. An NQR line leaves out the hyperfine field of that order, which would split it.", "The remaining notes are on the crystal's structure and ground state.", "Without a U, the gap in r²SCAN+rVV10 of a compound with moments on an open d shell can be several times too narrow.", "r²SCAN+rVV10 can choose the wrong magnetic order, or give one to a crystal that really has none."], "values": {"sites": {"Mn1": {"Vzz_1e21_V_per_m2": -3.23, "asymmetry": 0.21, "isotope": "55Mn", "quadrupole_coupling_size_MHz": 25.8, "highest_NQR_line_MHz": 7.67}, "Mn2": {"Vzz_1e21_V_per_m2": 0.32, "asymmetry": 0.7, "isotope": "55Mn", "quadrupole_coupling_size_MHz": 2.58, "highest_NQR_line_MHz": 0.717}, "Sb": {"Vzz_1e21_V_per_m2": -20.6, "asymmetry": 0.12, "isotope": "121Sb", "quadrupole_coupling_size_MHz": 270, "highest_NQR_line_MHz": 80.8}, "S1": {"Vzz_1e21_V_per_m2": -8.06, "asymmetry": 0.32, "isotope": "33S", "quadrupole_coupling_size_MHz": 13.5, "highest_NQR_line_MHz": 6.88}, "S2": {"Vzz_1e21_V_per_m2": 8.33, "asymmetry": 0.25, "isotope": "33S", "quadrupole_coupling_size_MHz": 14.0, "highest_NQR_line_MHz": 7.07}, "Br": {"Vzz_1e21_V_per_m2": -11.0, "asymmetry": 0.07, "Vzz_axis": "at 81° to its shortest bond (to Mn)", "isotope": "79Br", "quadrupole_coupling_size_MHz": 82.0, "highest_NQR_line_MHz": 41.0}}}, "structure": {"cell": {"a": 12.559, "b": 3.84, "c": 9.47, "beta": 91.63}, "sites": [["Mn", "2a", 0, 0, 0], ["Mn", "2c", 0, 0, 0.5], ["Sb", "4i", 0.2908, 0, 0.1921], ["S", "4i", 0.0728, 0, 0.7571], ["S", "4i", 0.361, 0, 0.9489], ["Br", "4i", 0.3655, 0, 0.5672]], "relaxed_in": "r²SCAN+rVV10", "starting_structure": "a measured one from the Crystallography Open Database"}, "ground_state": {"method": "r²SCAN+rVV10", "program": "dft", "energy_above_hull_meV_per_atom": 0, "magnetic_order": "antiferromagnetic"}, "notes_on_the_results": {"notes": ["By Löwdin's projections, Br's p orbital along the axis of Vzz holds 1.91 electrons, and the two across it 1.83 each on average. These counts move charge from anions to cations, so they compare only between sites with like neighbours, and to about 0.03 electron. In our tests an imbalance of under 0.2 electron followed the gradient poorly."]}, "run_times": {"this_property": ["r²SCAN+rVV10 single point with electric field gradients (20 atoms, 80 k-points, spin-polarised): 33 s on 16 vCPUs (AMD EPYC).", "r²SCAN+rVV10 single point (20 atoms, 80 k-points, spin-polarised): 46 s on 16 vCPUs (AMD EPYC).", "Together these used 21 vCPU-minutes."]}}